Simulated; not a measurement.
{"material": "amorphous SiO₂/largely crystalline HfO₂ with an oxide layer of 50% Eu and 50% Zr", "family": "dipole layers between amorphous silica and largely crystalline hafnia", "design": {"dopant": "Zr", "codopant": "Eu", "share": 50}, "added_cations_1e14_per_cm2": {"Eu": 3.63, "Zr": 3.63}, "method": "Learned potentials made this structure. NEP89 quenched the two films, and PET-MAD relaxed them, and then, with every mass set to 25 u, melted the middle of the stack at 5000 K, held it at 3200 K for 4.5 ps, cooled it to 1400 K in 9 ps and then to 100 K, and relaxed it. r²SCAN in VASP at 420 eV (PAW, Γ point, dipole correction) then relaxed it for up to 12 steps, towards 0.12 eV/Å. Atoms tagged 0 stayed where the potentials put them, and those tagged 2 moved as one body. A threshold shift is the vacuum step of a blank, which is the same stack with a layer of HfO₂, less this stack's. The learned potential is poor for open 4f shells, so it melted Y in place of Eu, and only the DFT relaxation tells the two apart. There Eu is trivalent, with its 4f electrons held in the core, so their levels are left out of the gap. Our DFT code has no PAW file of Eu, Gd or Yb with 4f in the core, so VASP calculated these cells. The undoped ones are our DFT code's.", "check_against_measurements": "This method missed its check: for six elements, differences between mean shifts were 0.32 V off, where 0.25 was allowed and predicting no change gives 0.44. That supports a large change's direction, and not its size. The other quantities are unchecked. No measured shift was compared for Eu. No measured shift was compared for Zr.", "limits": "There is no silicon channel, gate metal or fixed charge, and the layer was put at the interface by hand. The potentials have no explicit long-range electrostatics. PET-MAD's energies favour large dipoles more than r²SCAN's do, so it probably exaggerates differences between layers. The slab's free faces can set its gap. The melt's height is fixed by an assumed volume for each oxide, which the added thickness mostly repeats.", "note": "This is one small glass. Its step scatters from glass to glass by 0.6 to 1.2 V, depending on the layer, so only the mean of many is a prediction. A state's shares are of its weight inside VASP's PAW spheres, and another division would give other shares.", "zero_of_the_shifts": "The blank only adds HfO₂ to HfO₂, which should shift nothing, yet its vacuum step lies 0.26 ± 0.05 V from that of the stack with no layer, for an unknown cause. So the zero of these shifts is unsure by about that much, and those from the blank were mostly more negative than the measured ones.", "threshold_shift_of_all_cells_V": {"mean": -0.274, "standard_error": 0.07, "cells": 127, "mean_from_the_stack_with_no_layer": -0.013}, "r2SCAN": {"vacuum_step_hafnia_less_silica_eV": 0.003, "slab_gap_eV": 3.942, "highest_filled_state_shares": {"O": 0.95, "Si": 0.0, "Hf": 0.05, "Eu": 0.0, "Zr": 0.0}, "lowest_empty_state_shares": {"O": 0.55, "Si": 0.4, "Hf": 0.0, "Eu": 0.03, "Zr": 0.01}, "threshold_shift_V": -0.979, "largest_force_left_eV_per_angstrom": 0.118, "dopants": {"Eu": {"effective_coordination_number": 5.47, "oxygen_bond_angstrom": 2.31, "share_of_its_oxygens_on_Si": 0.36, "share_of_its_oxygens_on_Hf": 0.5}, "Zr": {"effective_coordination_number": 5.52, "oxygen_bond_angstrom": 2.099, "share_of_its_oxygens_on_Si": 0.42, "share_of_its_oxygens_on_Hf": 0.42}}, "Si_O_Si_bridges": 42, "oxygens_on_one_Si": 12, "O_O_bonds": 0}, "structure_from_the_learned_potentials": {"cell_angstrom": [10.5, 10.5, 29.0], "elements": "O O O O O O Si O Si Si Si O O O O O Si Si Si O O O O O O Si Si Si O O O Si O O O O Si O O O O Si O O O O Si Si O O Si Si O O Si O O O O O Si Si Si Si O O O Si O O O Si O O Hf O O Hf O Hf O O O Hf O Hf O O O O Hf O Hf Hf Hf Hf O O O O O O Hf O O O Hf O Hf O O O O Hf O O Hf Hf O O O Hf O O Hf O Hf O O O Hf Hf O O O Hf Hf O O O O Hf O O O Eu Zr O O O O Eu O Eu O O O Zr Zr O O O O Zr Eu O", "tags": "1011100110110100010100100110001000010111100100001000111100111110010101012111221222212211122121112112112221111211222212122112211221112212211122211111111111111111111111", "positions_angstrom": [[7.958, 2.799, 9.378], [5.072, 6.774, 6.298], [5.637, 3.921, 9.791], [7.717, 4.716, 11.272], [1.686, 7.308, 12.016], [7.881, 7.636, 5.961], [1.552, 8.604, 6.303], [5.131, 6.416, 9.928], [4.427, 5.024, 9.504], [4.148, 9.952, 6.136], [7.485, 0.714, 11.669], [5.707, 8.297, 16.111], [2.979, 3.093, 6.205], [1.016, 4.632, 11.764], [3.766, 5.393, 8.028], [9.77, 1.144, 8.392], [4.413, 2.364, 6.436], [4.774, 10.026, 11.088], [8.202, 1.289, 8.796], [3.241, 4.454, 10.438], [1.189, 4.68, 7.787], [5.832, 3.13, 6.128], [2.158, 2.229, 11.533], [2.469, 7.542, 7.168], [9.342, 5.638, 5.24], [0.809, 6.23, 11.331], [3.164, 5.504, 14.312], [9.357, 4.074, 5.686], [6.7, 7.83, 8.152], [0.802, 9.751, 7.167], [1.131, 6.44, 9.752], [0.252, 5.694, 8.648], [4.373, 0.968, 5.588], [9.897, 6.681, 7.647], [2.63, 5.498, 5.705], [7.624, 7.187, 10.364], [3.447, 0.871, 8.59], [7.192, 2.376, 11.746], [0.812, 10.442, 10.068], [8.432, 0.119, 12.776], [1.112, 0.024, 12.704], [7.42, 2.819, 6.408], [1.883, 1.278, 8.406], [6.457, 7.982, 13.819], [0.444, 3.66, 5.598], [4.423, 2.023, 8.025], [1.805, 4.212, 6.33], [0.62, 0.262, 8.406], [5.511, 8.916, 10.194], [3.784, 10.035, 7.728], [9.432, 7.019, 6.107], [6.34, 7.835, 6.575], [3.221, 4.342, 13.084], [9.465, 5.156, 9.519], [6.207, 7.588, 9.669], [9.711, 6.374, 11.736], [8.34, 2.939, 5.0], [7.462, 1.465, 7.342], [0.392, 7.601, 16.998], [3.934, 0.517, 10.113], [2.485, 3.811, 11.732], [8.586, 5.951, 10.635], [6.825, 7.339, 15.281], [3.541, 6.37, 6.753], [8.438, 3.956, 7.084], [7.726, 0.346, 10.036], [2.795, 9.296, 5.43], [7.013, 3.431, 10.49], [5.598, 9.187, 6.01], [10.121, 1.948, 11.434], [0.24, 7.899, 5.564], [0.918, 1.013, 11.39], [7.78, 3.16, 21.982], [5.954, 0.192, 12.008], [2.713, 6.622, 19.755], [6.428, 8.35, 19.865], [7.779, 10.161, 21.982], [3.941, 1.406, 22.479], [1.654, 4.546, 18.904], [1.276, 6.655, 23.574], [7.823, 1.408, 23.939], [10.308, 6.657, 22.18], [10.307, 3.157, 22.182], [7.928, 3.016, 19.827], [2.57, 4.906, 23.95], [1.276, 3.155, 23.574], [1.74, 1.648, 19.047], [8.425, 7.62, 15.493], [8.937, 1.302, 20.423], [7.823, 4.907, 23.937], [6.53, 3.154, 23.568], [3.594, 8.422, 20.311], [9.193, 4.906, 22.466], [3.097, 3.16, 19.66], [5.667, 4.727, 17.139], [7.703, 10.157, 19.768], [0.13, 1.406, 23.995], [0.637, 8.36, 14.489], [8.958, 8.508, 20.387], [5.383, 1.405, 24.0], [6.528, 5.813, 15.688], [3.795, 9.94, 18.053], [1.276, 10.154, 23.575], [0.129, 4.907, 23.996], [2.529, 6.659, 21.993], [0.728, 6.825, 19.634], [10.194, 5.137, 18.823], [9.396, 3.198, 18.423], [6.916, 1.16, 16.913], [10.306, 10.155, 22.183], [0.761, 0.03, 16.292], [4.019, 3.568, 17.929], [5.054, 10.155, 22.187], [6.53, 6.654, 23.568], [2.57, 1.409, 23.951], [5.383, 8.404, 24.0], [5.229, 8.442, 18.155], [9.193, 1.406, 22.467], [1.21, 9.576, 18.812], [2.528, 3.16, 21.991], [7.78, 6.659, 21.981], [7.271, 6.435, 19.772], [6.043, 0.529, 15.246], [2.571, 8.408, 23.948], [3.942, 8.405, 22.477], [5.833, 6.494, 18.23], [10.096, 8.318, 18.72], [5.383, 4.905, 23.999], [7.822, 8.407, 23.936], [9.666, 2.335, 14.26], [2.822, 10.337, 19.745], [0.144, 1.08, 17.805], [0.129, 8.404, 23.996], [5.054, 3.155, 22.187], [3.267, 7.241, 17.943], [6.53, 10.154, 23.569], [9.194, 8.405, 22.466], [6.832, 1.571, 18.996], [3.949, 1.44, 20.358], [3.346, 9.501, 14.906], [5.054, 6.654, 22.185], [3.941, 4.905, 22.478], [2.528, 10.162, 21.992], [3.781, 4.986, 20.367], [3.933, 9.443, 12.323], [2.092, 4.225, 16.706], [10.187, 6.649, 15.326], [3.49, 7.02, 13.928], [10.286, 5.09, 16.812], [0.638, 2.653, 16.539], [9.214, 10.131, 18.402], [9.472, 3.623, 12.625], [6.667, 4.486, 19.17], [9.956, 0.153, 14.373], [3.978, 4.846, 15.597], [1.609, 5.497, 14.899], [9.273, 4.897, 14.49], [9.256, 3.394, 15.965], [5.259, 9.516, 14.273], [6.658, 9.889, 17.927], [8.918, 4.918, 20.39], [8.761, 6.663, 18.477], [7.015, 3.25, 16.616], [2.255, 8.675, 13.313], [2.177, 8.899, 16.692], [8.819, 1.248, 16.424]]}, "structure_after_r2SCAN": {"cell_angstrom": [10.5, 10.5, 29.0], "elements": "O O O O O O Si O Si Si Si O O O O O Si Si Si O O O O O O Si Si Si O O O Si O O O O Si O O O O Si O O O O Si Si O O Si Si O O Si O O O O O Si Si Si Si O O O Si O O O Si O O Hf O O Hf O Hf O O O Hf O Hf O O O O Hf O Hf Hf Hf Hf O O O O O O Hf O O O Hf O Hf O O O O Hf O O Hf Hf O O O Hf O O Hf O Hf O O O Hf Hf O O O Hf Hf O O O O Hf O O O Eu Zr O O O O Eu O Eu O O O Zr Zr O O O O Zr Eu O", "tags": "1011100110110100010100100110001000010111100100001000111100111110010101012111221222212211122121112112112221111211222212122112211221112212211122211111111111111111111111", "positions_angstrom": [[7.972, 2.804, 9.366], [5.072, 6.774, 6.298], [5.617, 3.885, 9.706], [7.653, 4.713, 11.212], [1.783, 7.079, 12.073], [7.881, 7.636, 5.961], [1.552, 8.604, 6.303], [5.141, 6.374, 9.924], [4.409, 4.997, 9.498], [4.148, 9.952, 6.136], [7.355, 0.659, 11.59], [5.534, 8.008, 16.034], [2.979, 3.093, 6.205], [0.96, 4.525, 11.664], [3.766, 5.393, 8.028], [9.77, 1.144, 8.392], [4.413, 2.364, 6.436], [4.681, 9.952, 11.059], [8.202, 1.289, 8.796], [3.23, 4.375, 10.405], [1.189, 4.68, 7.787], [5.832, 3.13, 6.128], [2.112, 2.157, 11.55], [2.469, 7.542, 7.168], [9.342, 5.638, 5.24], [0.803, 6.142, 11.329], [3.08, 5.49, 14.294], [9.357, 4.074, 5.686], [6.7, 7.83, 8.152], [0.802, 9.751, 7.167], [1.119, 6.442, 9.756], [0.252, 5.694, 8.648], [4.373, 0.968, 5.588], [9.897, 6.681, 7.647], [2.63, 5.498, 5.705], [7.618, 7.191, 10.365], [3.447, 0.871, 8.59], [7.13, 2.339, 11.681], [0.828, 10.361, 10.026], [8.317, -0.021, 12.621], [1.0, -0.059, 12.644], [7.42, 2.819, 6.408], [1.883, 1.278, 8.406], [6.292, 7.655, 13.725], [0.444, 3.66, 5.598], [4.423, 2.023, 8.025], [1.805, 4.212, 6.33], [0.62, 0.262, 8.406], [5.465, 8.891, 10.14], [3.784, 10.035, 7.728], [9.432, 7.019, 6.107], [6.34, 7.835, 6.575], [3.161, 4.354, 13.027], [9.453, 5.157, 9.508], [6.196, 7.568, 9.667], [9.708, 6.347, 11.731], [8.34, 2.939, 5.0], [7.462, 1.465, 7.342], [0.198, 7.384, 16.871], [3.858, 0.479, 10.109], [2.444, 3.748, 11.7], [8.569, 5.944, 10.634], [6.694, 7.083, 15.207], [3.541, 6.37, 6.753], [8.438, 3.956, 7.084], [7.632, 0.328, 9.96], [2.795, 9.296, 5.43], [6.974, 3.416, 10.443], [5.598, 9.187, 6.01], [10.071, 1.851, 11.283], [0.24, 7.899, 5.564], [0.874, 0.942, 11.348], [7.581, 2.929, 21.8], [5.823, 0.198, 11.924], [2.511, 6.37, 19.618], [6.261, 8.125, 19.74], [7.58, 9.93, 21.8], [3.742, 1.176, 22.297], [1.453, 4.292, 18.784], [1.077, 6.425, 23.392], [7.625, 1.178, 23.757], [10.109, 6.427, 21.998], [10.108, 2.926, 22.0], [7.745, 2.79, 19.675], [2.372, 4.675, 23.768], [1.077, 2.925, 23.393], [1.541, 1.415, 18.896], [8.274, 7.482, 15.391], [8.779, 1.079, 20.231], [7.624, 4.677, 23.755], [6.332, 2.924, 23.387], [3.426, 8.179, 20.14], [8.994, 4.676, 22.284], [2.896, 2.92, 19.524], [5.495, 4.51, 17.062], [7.505, 9.926, 19.609], [-0.069, 1.175, 23.813], [0.445, 8.2, 14.338], [8.757, 8.258, 20.223], [5.185, 1.174, 23.818], [6.491, 5.557, 15.663], [3.593, 9.694, 17.94], [1.078, 9.924, 23.393], [-0.07, 4.676, 23.814], [2.331, 6.429, 21.811], [0.539, 6.588, 19.461], [10.018, 4.925, 18.679], [9.194, 2.986, 18.256], [6.677, 0.924, 16.787], [10.107, 9.925, 22.001], [0.54, -0.199, 16.261], [3.844, 3.327, 17.805], [4.855, 9.925, 22.005], [6.331, 6.424, 23.386], [2.372, 1.178, 23.769], [5.184, 8.174, 23.818], [5.024, 8.199, 18.097], [8.995, 1.176, 22.285], [0.988, 9.34, 18.742], [2.33, 2.93, 21.81], [7.582, 6.429, 21.8], [7.111, 6.225, 19.632], [5.894, 0.187, 15.123], [2.372, 8.178, 23.766], [3.744, 8.175, 22.295], [5.639, 6.272, 18.146], [9.904, 8.095, 18.578], [5.184, 4.675, 23.818], [7.624, 8.177, 23.754], [9.381, 2.143, 14.172], [2.606, 10.107, 19.608], [-0.104, 0.878, 17.731], [-0.07, 8.174, 23.815], [4.856, 2.925, 22.005], [3.087, 6.965, 17.824], [6.332, 9.924, 23.387], [8.995, 8.175, 22.284], [6.653, 1.347, 18.862], [3.738, 1.205, 20.198], [3.114, 9.495, 14.772], [4.856, 6.424, 22.003], [3.742, 4.675, 22.296], [2.33, 9.931, 21.81], [3.584, 4.743, 20.206], [3.844, 9.262, 12.233], [1.918, 3.96, 16.553], [10.029, 6.462, 15.204], [3.418, 7.049, 14.074], [10.134, 4.869, 16.682], [0.382, 2.396, 16.399], [8.984, 9.867, 18.235], [9.358, 3.491, 12.539], [6.51, 4.258, 19.002], [9.66, -0.087, 14.402], [3.875, 4.754, 15.538], [1.499, 5.416, 14.795], [9.136, 4.738, 14.401], [9.011, 3.193, 15.886], [5.04, 9.154, 14.238], [6.398, 9.684, 17.822], [8.735, 4.682, 20.223], [8.578, 6.429, 18.325], [6.786, 2.989, 16.486], [2.054, 8.67, 13.226], [2.029, 8.652, 16.56], [8.583, 1.013, 16.332]]}, "run_times": ["melt and quench of 2 cells with the learned potential PET-MAD, 64 runs (166 atoms): 3,130 to 5,239 s each on 4 vCPUs (AMD EPYC, Intel Xeon).", "r²SCAN relaxation in VASP, 128 runs (166 atoms): 823 to 12,157 s each on 16 vCPUs (AMD EPYC, Intel Xeon).", "HSE06 single point in VASP, 4 runs (166 atoms): 1,653 to 2,322 s each on 16 vCPUs (AMD EPYC, Intel Xeon)."]}